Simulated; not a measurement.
{"material": "amorphous Si₆₇Al₃₃ oxynitride with 38% N", "nominal_atomic_percent": {"Al": 12.98, "N": 23.05, "O": 37.61, "Si": 26.36}, "how_its_cells_were_made": "The learned potential PET-MAD-S 1.6 cooled 6 melts of about 100 atoms (starting temperature 3600 to 4400 K) at 80 to 96 K/ps, with its pressure corrected to DFT's, to 45% of their starting temperature, and then to 300 K in a few ps. VASP, in r²SCAN+rVV10 without spin, then relaxed each glass's atoms and volume at 0 K. Springs kept the hot anions from pairing. So fast a quench leaves more disorder than a real glass has, and the composition may really crystallise or unmix.", "cell": "Number 5 of 6. One cell's values scatter about the glass's.", "atoms_in_the_cell": {"Al": 13, "N": 23, "O": 37, "Si": 26}, "structure": {"method": "A learned potential's quench, last relaxed in r²SCAN+rVV10 by our DFT code.", "cubic_cell_side_angstrom": 10.438, "positions_angstrom": {"Al": [[6.67, 9.83, 3.11], [8.97, 3.31, 8.7], [4.95, 2.52, 10.4], [2.51, 0.67, 1.0], [9.89, 10.07, 2.24], [2.71, 0.96, 6.16], [9.46, 3.91, 0.91], [1.7, 2.87, 10.22], [8.21, 5.28, 3.54], [8.81, 3.82, 6.11], [10.26, 7.97, 10.19], [4.76, 7.82, 2.13], [4.33, 6.73, 6.54]], "N": [[7.53, 9.53, 8.38], [7.1, 0.05, 5.19], [3.06, 7.72, 5.59], [2.13, 3.67, 8.67], [6.54, 4.46, 3.5], [0.22, 7.69, 6.34], [5.41, 8.78, 4.15], [6.48, 1.41, 10.28], [9.02, 0.59, 0.95], [5.69, 8.05, 6.82], [3.17, 8.44, 2.84], [5.83, 2.91, 5.81], [1.83, 6.2, 1.84], [8.62, 7.4, 0.4], [1.19, 0.94, 10.09], [4.96, 3.49, 8.73], [10.3, 9.47, 9.0], [2.11, 9.97, 4.92], [2.13, 2.81, 6.02], [8.92, 5.35, 5.18], [10.0, 0.47, 3.93], [3.96, 7.46, 0.46], [8.78, 1.26, 8.68]], "O": [[9.17, 6.31, 7.57], [6.32, 8.57, 1.69], [4.42, 0.6, 5.86], [8.12, 3.01, 1.49], [6.79, 6.8, 8.96], [3.85, 10.1, 0.69], [1.32, 0.17, 2.22], [1.24, 5.37, 6.89], [5.22, 9.07, 9.21], [8.63, 2.27, 5.39], [0.95, 3.73, 1.25], [6.71, 5.56, 0.84], [0.51, 8.5, 1.35], [1.86, 0.48, 7.54], [5.18, 5.46, 5.7], [10.08, 2.81, 10.01], [3.78, 5.93, 7.99], [9.5, 10.33, 6.45], [8.4, 9.17, 2.71], [3.95, 3.77, 4.07], [9.69, 5.02, 2.37], [0.7, 6.81, 9.2], [4.58, 5.88, 2.22], [8.01, 7.97, 5.51], [2.24, 1.88, 3.65], [5.32, 3.42, 1.36], [6.3, 1.39, 7.59], [8.7, 4.8, 9.86], [7.72, 6.8, 2.97], [3.43, 4.83, 0.0], [2.53, 9.02, 9.17], [7.61, 3.72, 7.6], [3.23, 2.19, 0.47], [1.38, 4.37, 3.86], [10.13, 3.46, 7.33], [0.78, 7.87, 3.83], [6.71, 0.98, 2.51]], "Si": [[5.4, 4.21, 4.73], [9.09, 6.84, 5.98], [1.35, 3.77, 7.2], [7.54, 1.52, 1.25], [1.45, 8.24, 5.32], [2.46, 3.29, 4.44], [3.88, 8.88, 10.08], [3.66, 8.83, 4.42], [1.63, 7.82, 2.43], [6.53, 8.69, 5.52], [1.25, 0.57, 3.81], [6.34, 8.26, 8.36], [9.11, 10.07, 7.97], [0.39, 6.55, 7.65], [9.9, 1.07, 10.07], [7.71, 6.14, 10.13], [7.11, 0.69, 8.93], [0.92, 4.89, 2.42], [3.6, 4.57, 8.81], [8.85, 0.7, 5.18], [1.45, 10.17, 8.86], [6.05, 3.16, 7.5], [5.85, 4.75, 1.98], [3.35, 6.05, 1.01], [5.91, 1.19, 5.88], [7.85, 7.87, 1.83]]}}, "density": {"method": "The volume that VASP's r²SCAN+rVV10 gave after the learned potential's quench.", "known_error": "It was 4% from the measured density (root mean square) in 45 oxide glasses and dense films.", "g_per_cm3": 2.91}, "thermal_conductivity": {"method": "Calculated by the harmonic theory of Allen and Feldman, in r²SCAN+rVV10 without spin, by our plane-wave PAW DFT code. That relaxed the cell's atoms again at its volume, to 0.003 eV/Å, and found its force constants by perturbation theory, at 500 eV and Γ. They were interpolated to 4×4×4 wavevectors, with the long-ranged forces of the Born charges. A mode's diffusivity sums its couplings to the others by the heat flux, and we gave that sum's delta function a Gaussian's standard deviation of 1.6 meV, which is four spacings of the lower half of the modes. The modes have Bose–Einstein statistics, and the structure is frozen at every temperature. Anharmonicity, the long free paths of sound waves, any electrons' heat and a film's interfaces are left out.", "known_error": "It usually reads low, and it failed its check on films. For about 55 bulk oxide glasses at room temperature, it gave a median 0.8 of the measured value, and 0.65 to 1.1 for eight in ten. About a quarter of those were measured as diffusivities, which we multiplied by our own heat capacities. For 19 oxide and nitride films the median was 0.8 too, but that range was 0.5 to 1.6, and it predicted the changes between one laboratory's films no better than assuming none. In–Zn and In–Ga–Zn oxides read 0.45 to 0.75, and no oxide of Hf or Zr could be checked. Other temperatures are nearly unchecked, and the cold values can be much lower still, as Si₃N₄'s was at 100 K.", "cautions": ["Some of these results are doubtful; see the notes after them."], "at_300_k_w_per_m_k": 1.26, "along_x_y_and_z_at_300_k_w_per_m_k": [1.35, 1.15, 1.29], "by_temperature_w_per_m_k": {"100 K": 0.511, "150 K": 0.791, "200 K": 0.999, "250 K": 1.15, "300 K": 1.26, "400 K": 1.41, "500 K": 1.51, "600 K": 1.56}, "notes_on_the_results": {"cautions": ["In this cell, halving or doubling the Gaussian changes the value at 100 K by 10%."]}}, "dielectric_response": {"method": "Perturbation theory in r²SCAN+rVV10 by our DFT code, on a shifted 2×2×2 mesh, with the ions' part from the harmonic modes at Γ. One soft mode can dominate that part in a cell.", "known_error": "These weren't themselves checked against measurements. In 356 oxide cells both constants were a median 2% above those of a method in VASP, whose static constant erred by about 25% against measured oxides. That one was 1.6 to 1.8 times too high for five of nine films with much La or Zr, and only 0.4 to 0.6 of the four highest measured constants, those of Nb₂O₅, SrTa₂O₆, LaLuO₃ and a bismuth borate.", "electronic_dielectric_constant": 3.12, "static_dielectric_constant": 7.43, "mean_born_charges_e": {"Al": 2.85, "N": -2.19, "O": -1.9, "Si": 3.21}}, "run_times": ["r²SCAN+rVV10 relaxation, perturbation theory with a field and Allen–Feldman sums in our DFT code (99 atoms): 366 s on 16 vCPUs (AMD EPYC)."]}